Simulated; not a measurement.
{"formula": "Sr2Au4In3Sn", "space_group": "P-4m2", "property": "Bader charges", "method": {"name": "r²SCAN, with Bader's analysis of the density", "program": "our DFT code", "known_error": "In our tests on over 100 crystals, our DFT code's and VASP's mean charges of an element differed by 0.01 e in the median, and by about 0.3 e at most, in perchlorates, where our DFT code's match a calculation with all the electrons."}, "notes": ["Sites are numbered by element in the order of the structure's list, and are given only where an element's atoms differ by 0.05 e or more.", "A Bader charge is not an oxidation state: in a salt it's usually smaller, and in an alloy it also counts how the atoms share the space.", "Our own script averages the atoms' charges, and gives any maximum of the density on a bond between two like atoms of a non-metal or metalloid to those atoms.", "Electrons between the atoms, as in an electride, count as an atom's unless the density has a maximum there.", "The values leave out spin–orbit coupling."], "values": {"mean_charges_e": {"Sr": 1.46, "Au": -1.08, "In": 0.39, "Sn": 0.23}, "charges_of_unlike_sites_e": {"Au1": -0.95, "Au2": -0.94, "Au3": -1.22}, "mean_basin_volumes_Å3": {"Sr": 20.7, "Au": 29.4, "In": 22.3, "Sn": 25.4}}, "structure": {"cell": {"a": 4.75, "c": 11.137}, "sites": [["Sr", "2g", 0, 0.5, 0.2429], ["Au", "1a", 0, 0, 0], ["Au", "1b", 0.5, 0.5, 0], ["Au", "2g", 0, 0.5, 0.6343], ["In", "1c", 0.5, 0.5, 0.5], ["In", "2g", 0, 0.5, 0.8766], ["Sn", "1d", 0, 0, 0.5]], "relaxed_in": "r²SCAN", "starting_structure": "a calculated one from the Alexandria database"}, "ground_state": {"method": "r²SCAN", "program": "our DFT code", "energy_above_hull_meV_per_atom": 35, "magnetic_order": "none"}, "run_times": {"this_property": ["Our DFT code, r²SCAN single point with Bader charges (10 atoms, 384 k-points): 48 s on 4 vCPUs (AMD EPYC)."]}}